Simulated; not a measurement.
{"material": "amorphous Ge₃₈Sb₈Te₅₄", "family": "selector and phase-change alloys", "design": {"base": "Te", "second": "Ge", "second_percent": 38, "third": "Sb", "third_percent": 8, "fourth": null, "fourth_percent": 0}, "nominal_atomic_percent": {"Ge": 38.0, "Sb": 8.0, "Te": 54.0}, "method": "One cell of this glass, which learned potentials quenched from the melt and DFT then relaxed. One cell's values scatter about the glass's. The melts were cooled under a load, which was chosen to bring six trial glasses near their measured densities. So fast a quench leaves more disorder than a real glass has, and the composition may really crystallise or unmix. The cells were relaxed in r²SCAN+rVV10 at one k-point, without spin, first by VASP and then more tightly by our DFT code, which moved this cell's atoms by up to 0.68 Å. The density, the neighbours, the spectrum and HSE06's levels are our DFT code's, of the cells as it left them. The moduli, the formation energy and any dielectric constant are VASP's, of the cells as VASP had left them. A cell counts as relaxed if no force is over 0.15 eV/Å. A learned potential proposes how the ions follow a strain or a field, and directions in which it slides are pinned. That can leave one cell's modulus a fifth too high. The moduli are Voigt's averages, an upper bound. Neighbours are counted within 0.4 Å of the sum of their covalent radii but not across four-membered rings, and their means are over the atoms. The mean bond length averages each kind of bond's median. The formation energy is from the elements' crystals and molecules, whose runs had their own cutoff and k-meshes, with no correction. The electrons' responses are plain r²SCAN's. The spectrum is our DFT code's, of independent electrons on a 2×2×2 mesh, with the empty bands raised by HSE06's shift. Tauc's line is fitted where α is 100,000 to 400,000 per cm. The index is at 1550 nm, from that spectrum alone. The index leaves out the defects' absorption, below the Tauc gap or under 0.25 eV in r²SCAN. A nearly gapless cell's index can be a fifth from the others'. In plain r²SCAN this cell's gap is 0.47 eV at Γ, but 0.40 eV on the spectrum's mesh, so a gap at Γ overstates its band gap.", "check_against_measurements": {"summary": "Against measurements on chalcogenide films and glasses, this method's mean error, and its root-mean-square error in a change, were: density 3% low and 4% (32 cases, and 1 with no value); Young's modulus 14% low and 20% (32 cases); index 7% high and 11% (18 cases); dielectric constant κ 4% high and 24% (8 cases, and 2 with no value); Tauc gap 22% low and 29% (27 cases). Over amorphous materials of all sorts, they were 1% high and 2% for 50 bond lengths, and 1% high and 13% for 53 coordination numbers. Between like materials the Tauc gap did no better than predicting no change. There were too few cases to judge dielectric constant κ. No formation energy or thermal conductivity was compared. The check didn't have our DFT code's relaxation, spectra and levels, so the errors with those are untested.", "properties": {"density": {"bar": "met", "least_change_taken_as_resolved": "10%"}, "Young's modulus": {"bar": "missed, with an error in a change of 20%, against a bar of 13% and 44% for predicting no change", "least_change_taken_as_resolved": "22%"}, "refractive index": {"bar": "missed, with an error in a change of 11%, against a bar of 3.5% and 22% for predicting no change", "least_change_taken_as_resolved": "13%"}, "mean bond length": {"bar": "missed, with an error in a change of 2.7% among films, against a bar of 2% and 22% for predicting no change", "least_change_taken_as_resolved": "4%"}, "mean coordination number": {"bar": "missed, with an error in a change of 13% (15% among films), against a bar of 10% and 69% for predicting no change", "least_change_taken_as_resolved": "17%"}}, "failed": {"Tauc gap, between like materials": "an error in a change of 29%, against a bar of 9% and 24% for predicting no change"}}, "atoms_in_the_cell": {"Ge": 38, "Sb": 8, "Te": 54}, "density_g_per_cm3": 5.555, "youngs_modulus_gpa": null, "mean_coordination": 2.78, "mean_bond_length_angstrom": 2.74, "formation_energy_ev_per_atom": 0.056, "refractive_index": 4.762, "tauc_gap_ev": 0.572, "bulk_modulus_gpa": null, "shear_modulus_gpa": null, "hse06_gap_between_levels_at_gamma_ev": 0.734, "failures": ["It gave no response to a field. As VASP had left it, its gap in r²SCAN is under 0.25 eV, which is too narrow for a finite field."], "structure_from_the_learned_potential": {"cubic_cell_side_angstrom": 14.51, "positions_angstrom": {"Ge": [[9.54, 10.46, 8.665], [10.366, 0.159, 10.718], [2.707, 0.462, 13.535], [2.201, 13.435, 9.842], [3.007, 6.951, 9.042], [12.849, 11.244, 0.702], [8.345, 13.271, 13.609], [7.394, 13.522, 2.725], [12.348, 7.502, 11.564], [1.514, 12.958, 14.461], [3.212, 5.983, 1.223], [0.899, 5.477, 13.403], [13.341, 6.286, 5.514], [5.872, 12.554, 0.326], [1.167, 6.488, 2.476], [1.483, 8.815, 3.062], [8.927, 10.735, 14.288], [0.476, 12.581, 3.57], [13.271, 0.668, 9.41], [0.529, 6.121, 9.071], [13.676, 11.613, 11.348], [2.936, 3.633, 11.754], [11.177, 10.893, 11.478], [3.756, 9.466, 2.119], [5.561, 9.104, 13.084], [8.562, 11.045, 5.133], [13.741, 3.962, 12.264], [10.843, 0.129, 2.776], [6.468, 11.578, 10.565], [3.391, 3.465, 1.366], [10.424, 4.149, 4.206], [10.008, 13.989, 6.543], [14.261, 11.75, 7.352], [3.397, 1.325, 5.259], [1.787, 8.872, 5.489], [7.234, 6.971, 1.537], [9.982, 2.732, 13.562], [10.646, 6.078, 8.547]], "Sb": [[4.848, 4.122, 6.961], [10.221, 5.172, 0.114], [9.349, 7.43, 6.257], [8.523, 5.857, 12.322], [5.471, 14.251, 6.072], [5.499, 9.638, 7.465], [13.757, 1.761, 4.878], [8.4, 3.808, 8.368]], "Te": [[4.664, 0.654, 0.801], [12.302, 2.685, 2.627], [8.721, 0.85, 4.439], [0.483, 10.704, 13.553], [11.74, 8.49, 9.233], [2.452, 2.648, 7.287], [11.032, 13.013, 13.15], [14.216, 8.342, 6.949], [7.654, 13.993, 11.117], [5.647, 12.039, 4.221], [13.735, 6.229, 0.821], [3.831, 7.359, 6.467], [4.622, 5.062, 9.908], [7.3, 8.775, 4.71], [14.498, 14.105, 11.61], [0.664, 3.34, 10.167], [12.656, 13.607, 4.913], [4.937, 3.076, 4.124], [2.995, 8.27, 14.328], [13.669, 10.044, 3.133], [11.606, 12.894, 9.046], [10.848, 10.165, 6.231], [8.197, 3.09, 11.651], [5.404, 3.138, 14.173], [2.131, 11.399, 5.95], [8.489, 4.357, 2.167], [12.362, 1.82, 12.986], [3.777, 1.038, 11.212], [8.725, 0.954, 0.601], [11.411, 6.72, 3.805], [7.715, 8.191, 8.596], [13.878, 13.799, 1.191], [6.631, 9.891, 1.018], [4.148, 9.166, 9.987], [7.827, 12.377, 7.402], [4.574, 11.843, 12.53], [0.721, 14.304, 7.717], [6.188, 2.007, 8.305], [1.559, 0.92, 3.455], [11.508, 8.941, 13.567], [12.423, 4.573, 7.217], [6.085, 6.23, 13.669], [3.206, 12.219, 1.801], [0.913, 10.719, 9.615], [8.172, 9.825, 11.869], [7.842, 4.958, 5.821], [0.46, 7.459, 11.487], [4.536, 12.89, 8.396], [10.268, 1.679, 8.112], [9.537, 11.841, 2.759], [0.914, 5.006, 4.618], [11.539, 5.06, 11.164], [1.24, 2.464, 14.388], [5.002, 6.667, 3.03]]}}, "structure_relaxed_by_dft": {"cubic_cell_side_angstrom": 14.699, "positions_angstrom": {"Ge": [[9.492, 10.834, 8.728], [10.532, 0.219, 10.951], [2.911, 0.425, 13.726], [1.884, 13.137, 9.385], [3.033, 6.824, 9.13], [13.097, 11.445, 0.565], [8.723, 13.319, 13.94], [7.508, 14.082, 2.913], [12.642, 7.665, 11.649], [1.636, 13.073, 14.554], [3.188, 6.053, 1.14], [0.848, 5.624, 13.658], [13.439, 6.362, 5.494], [5.79, 12.606, 0.424], [1.114, 6.624, 2.381], [1.473, 8.923, 3.107], [9.037, 10.781, 0.001], [0.374, 12.843, 3.458], [13.604, 0.706, 9.196], [0.538, 6.044, 9.294], [13.557, 12.062, 11.225], [3.19, 3.597, 12.17], [11.064, 10.831, 11.687], [3.762, 9.571, 2.31], [5.645, 9.127, 13.486], [8.902, 11.109, 5.232], [13.974, 4.065, 12.389], [10.933, 0.304, 2.765], [6.633, 11.723, 10.876], [3.416, 3.512, 1.422], [10.521, 4.282, 4.278], [10.169, 14.324, 6.553], [14.475, 11.686, 6.895], [3.08, 1.387, 5.363], [1.87, 8.703, 5.538], [7.276, 6.99, 1.71], [10.228, 2.666, 13.7], [10.904, 6.148, 8.729]], "Sb": [[4.969, 3.974, 7.169], [10.391, 5.095, 0.154], [9.237, 7.546, 6.538], [8.657, 5.866, 12.594], [5.199, 14.675, 6.133], [5.016, 9.984, 7.845], [13.768, 1.759, 4.822], [8.553, 3.905, 8.592]], "Te": [[4.636, 0.684, 1.034], [12.371, 2.763, 2.569], [8.953, 1.114, 4.563], [0.44, 10.978, 13.53], [11.846, 8.663, 9.404], [2.391, 2.856, 7.405], [11.314, 13.1, 13.224], [14.404, 8.348, 6.91], [7.834, 14.09, 11.533], [5.63, 12.616, 4.249], [13.799, 6.355, 0.777], [3.911, 7.317, 6.61], [4.822, 5.082, 9.917], [7.535, 8.948, 4.725], [0.442, 14.348, 11.296], [0.932, 3.511, 10.425], [12.768, 13.769, 4.763], [5.31, 2.43, 4.403], [3.136, 8.481, 14.569], [13.918, 10.257, 3.055], [11.837, 13.277, 9.196], [11.041, 10.361, 6.475], [8.341, 3.092, 11.895], [5.555, 3.12, 14.641], [2.414, 11.192, 6.136], [8.615, 4.404, 2.223], [12.652, 1.822, 12.994], [3.97, 1.069, 11.464], [8.915, 0.95, 0.599], [11.425, 6.881, 3.922], [7.625, 8.657, 8.734], [14.194, 14.008, 1.126], [6.717, 10.035, 1.176], [3.845, 9.109, 10.229], [7.952, 12.686, 7.184], [4.662, 11.826, 12.776], [0.667, 14.295, 7.334], [6.482, 1.965, 8.501], [1.418, 1.151, 3.384], [11.789, 9.033, 13.69], [12.581, 4.638, 7.227], [6.24, 6.211, 13.973], [3.254, 12.297, 1.8], [0.549, 10.849, 9.45], [8.404, 9.992, 12.2], [7.948, 5.029, 5.98], [0.554, 7.512, 11.637], [4.455, 12.914, 8.943], [10.414, 1.757, 8.299], [9.516, 12.227, 2.964], [0.793, 5.111, 4.484], [11.786, 5.216, 11.279], [1.449, 2.529, 14.358], [4.946, 6.64, 3.063]]}}, "structure_as_vasp_had_left_it": {"cubic_cell_side_angstrom": 14.67, "positions_angstrom": {"Ge": [[9.628, 10.666, 8.733], [10.56, 0.139, 10.94], [2.729, 0.492, 13.642], [2.161, 13.534, 9.818], [2.964, 6.804, 9.115], [12.997, 11.444, 0.67], [8.611, 13.344, 13.867], [7.47, 13.872, 2.859], [12.58, 7.608, 11.689], [1.551, 13.084, 14.552], [3.175, 6.056, 1.133], [0.96, 5.537, 13.563], [13.479, 6.365, 5.557], [5.719, 12.644, 0.229], [1.111, 6.604, 2.39], [1.436, 8.924, 3.073], [8.988, 10.794, 14.585], [0.42, 12.723, 3.524], [13.481, 0.748, 9.354], [0.444, 6.063, 9.21], [13.611, 11.903, 11.291], [3.065, 3.641, 11.91], [11.066, 10.822, 11.644], [3.739, 9.583, 2.268], [5.579, 9.172, 13.347], [8.93, 11.044, 5.216], [13.954, 4.001, 12.393], [10.941, 0.219, 2.773], [6.566, 11.751, 10.725], [3.401, 3.492, 1.38], [10.539, 4.189, 4.28], [10.14, 14.242, 6.529], [14.506, 11.932, 7.315], [3.259, 1.336, 5.378], [1.802, 8.856, 5.522], [7.229, 7.128, 1.607], [10.107, 2.747, 13.698], [10.873, 6.089, 8.74]], "Sb": [[5.017, 4.005, 7.01], [10.314, 5.175, 0.161], [9.433, 7.461, 6.385], [8.623, 5.947, 12.523], [5.319, 14.485, 6.241], [5.382, 9.611, 7.755], [13.82, 1.694, 4.92], [8.552, 3.853, 8.485]], "Te": [[4.627, 0.712, 0.853], [12.408, 2.687, 2.648], [8.866, 0.982, 4.499], [0.374, 10.917, 13.61], [11.848, 8.606, 9.408], [2.457, 2.878, 7.336], [11.224, 13.081, 13.19], [14.357, 8.425, 6.951], [7.828, 14.113, 11.404], [5.592, 12.429, 4.257], [13.826, 6.197, 0.739], [3.838, 7.294, 6.556], [4.692, 5.023, 9.979], [7.536, 8.883, 4.757], [0.066, 14.362, 11.572], [0.773, 3.428, 10.293], [12.789, 13.682, 4.853], [5.249, 2.705, 4.333], [3.087, 8.472, 14.505], [13.815, 10.194, 3.078], [11.803, 13.158, 9.132], [11.096, 10.255, 6.396], [8.268, 3.16, 11.848], [5.466, 3.179, 14.429], [2.209, 11.387, 5.977], [8.599, 4.466, 2.281], [12.544, 1.852, 13.177], [3.826, 1.029, 11.323], [8.871, 0.971, 0.627], [11.47, 6.792, 3.911], [7.798, 8.397, 8.749], [14.097, 13.985, 1.187], [6.658, 10.076, 1.103], [3.988, 9.047, 10.143], [7.98, 12.579, 7.193], [4.526, 11.867, 12.581], [0.8, 14.487, 7.657], [6.413, 1.979, 8.484], [1.491, 1.01, 3.481], [11.733, 9.022, 13.702], [12.62, 4.611, 7.257], [6.181, 6.316, 13.867], [3.256, 12.352, 1.776], [0.906, 11.002, 9.667], [8.309, 9.974, 12.108], [7.971, 4.975, 5.881], [0.524, 7.502, 11.577], [4.563, 12.875, 8.601], [10.408, 1.724, 8.19], [9.576, 12.091, 2.938], [0.864, 5.12, 4.532], [11.727, 5.155, 11.287], [1.272, 2.516, 14.47], [4.951, 6.746, 3.013]]}}, "notes_on_the_results": {"why_null": "Values of youngs_modulus_gpa, bulk_modulus_gpa and shear_modulus_gpa that aren't known to be sound are left out."}, "run_times": ["melt and quench on a learned NEP in LAMMPS, and an anneal on PET-MAD-S 1.6, 6 runs (100 atoms): 906 to 1,133 s each on 4 vCPUs (AMD EPYC).", "r²SCAN+rVV10 relaxation in our DFT code, 5 runs (100 atoms): 73 to 218 s each on 8 vCPUs (AMD EPYC).", "r²SCAN optical spectrum and HSE06 levels in our DFT code, 5 runs (100 atoms): 115 to 226 s each on 16 vCPUs (AMD EPYC)."]}